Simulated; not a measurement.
{"formula": "MnAu4Zn", "space_group": "C2/m", "property": "orbital make-up of the electronic states", "method": {"name": "r²SCAN, with Löwdin's projections of the states", "program": "our DFT code", "known_error": "In our tests on 61 crystals, our DFT code and VASP agreed within 0.05 eV on a centre and 1 point on a share nine times in ten, but another choice of orbitals often changes a share by 10 to 60% of itself, and typically moves a centre by 0.1 eV, or by 0.3 for an early metal's d and 0.7 for a metal's p."}, "notes": ["Our DFT code projects the states on free atoms' orbitals, made orthogonal by Löwdin's method, and our own script averages over energy, so counts and shares are approximate.", "A shell's centre is the mean energy of the middle 80% of its filled states, over all its element's atoms, and its marks are the means around their 10% and 90% points. Its count includes its share of the bonds, so a formally empty shell has one too.", "In our tests against measurement (in arXiv:1505.05245 and arXiv:2007.11150), r²SCAN put the d states of Zn and Cd 1.6 to 3.2 eV too high.", "Energies are from the Fermi level, and states are counted down to −12 eV, or −17 for Zn 3d. A shell may have gaps between its marks, so its centre is a mean and needn't be a level. Weight in a distant band can pull a mark far out, and the centre too.", "Densities of states are of both spins, and are converged to about 5%, except beside narrow peaks and in dips. Those at the Fermi level are averaged over about 0.1 eV, so beside a steep edge they take in its tail.", "These states are calculated without spin–orbit coupling, which would split Au 5d.", "The remaining notes are on the crystal's structure and ground state.", "r²SCAN can give a metal moments that are too large, or that the real one lacks, and can choose the wrong order."], "caution": "Some of these results are doubtful; see the notes after them.", "structure": {"cell": {"a": 4.687, "b": 9.095, "c": 4.679, "beta": 95.37}, "sites": [["Mn", "2a", 0, 0, 0], ["Au", "4g", 0, 0.3425, 0], ["Au", "4h", 0, 0.1571, 0.5], ["Zn", "2d", 0, 0.5, 0.5]], "relaxed_in": "r²SCAN", "starting_structure": "a calculated one from the Alexandria database"}, "values": {"filled_shells": {"Mn 3d": {"electrons_per_atom": 5.5, "centre_eV": -3.35, "lower_mark_eV": -5.6, "upper_mark_eV": -1.7}, "Au 5d": {"electrons_per_atom": 9.8, "centre_eV": -4.7, "lower_mark_eV": -6.5, "upper_mark_eV": -2.9}, "Zn 3d": {"electrons_per_atom": 10.0, "centre_eV": -7.65, "lower_mark_eV": -7.9, "upper_mark_eV": -6.5}}, "states_at_the_fermi_level_per_eV_per_atom": 0.3, "mean_states_per_eV_per_atom_in_ranges_from_the_fermi_level": {"−1.5 to 0 eV": 0.32, "−0.3 to 0 eV": 0.33, "0 to 0.3 eV": 0.28, "0 to 1.5 eV": 0.3}, "shares_at_the_fermi_level_percent": {"Mn 3d": 19, "Au 5d": 13, "the rest": 67}, "states_at_the_fermi_level_per_eV_per_atom_of_its_element": {"Mn 3d": 0.34, "Au 5d": 0.059, "Zn 3d": 0.007}}, "ground_state": {"method": "r²SCAN", "program": "our DFT code", "energy_above_hull_meV_per_atom": 21, "magnetic_order": "antiferromagnetic"}, "notes_on_the_results": {"notes": ["Within 1.5 eV of the Fermi level the density of states, per eV and atom and averaged over about 0.1 eV, is highest (0.36) at +1.35 eV. Within 1.5 eV of the Fermi level it is lowest (0.26) at +0.45 eV.", "The rest of the states lies in shells that aren't named, such as most elements' outer s, or in no orbital, as between the atoms. At the Fermi level it is so large that the named shells are a poor description. Most metals' empty p shells aren't projected on, so their neighbours' counts and shares take in part of that weight.", "The remaining notes are on the crystal's structure and ground state.", "A non-collinear magnetic order, of which none was calculated, is likely to be lower.", "In its magnetic order, a distortion shifts atoms by up to 0.03 Å, which is averaged out in the structure that is given."]}, "run_times": {"this_property": ["Our DFT code, r²SCAN single point with density of states (24 atoms, 144 k-points, 840-point k-mesh for the density of states, spin-polarised): 5.1 min on 16 vCPUs (AMD EPYC)."]}}